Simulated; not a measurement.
{"formula": "RhGa3", "space_group": "P4_2/mnm", "property": "relaxed structure and ground state", "method": {"name": "SCAN", "program": "VASP 6.6.1", "in_general": "The crystal is relaxed with density functional theory in VASP, a plane-wave PAW code, using SCAN, a meta-GGA functional, with spin. DFT starts from a learned potential's guess (PET-MAD or PET-OMat) where that lies near the starting structure, and from the starting structure too where the guess goes far. A few collinear magnetic orders are tried wherever a moment survives, and the relaxation keeps the starting symmetry unless such an order lowers it. All this is at 0 K, for perfectly ordered crystals, without zero-point energy, spin–orbit coupling, a Hubbard U or long-range dispersion forces. VASP gives the energies, forces and stresses, and our own optimiser moves the atoms and the cell, with the stress corrected for the finite cutoff."}, "structure": {"cell": {"a": 6.444, "c": 6.574}, "sites": [["Rh", "4f", 0.1601, 0.1601, 0], ["Ga", "4c", 0, 0.5, 0], ["Ga", "8j", 0.3553, 0.3553, 0.2517]], "relaxed_in": "SCAN", "starting_structure": "a calculated one from the Materials Project", "before_relaxation": {"space_group": "P4_2/mnm", "cell": {"a": 6.484, "c": 6.594}, "sites": [["Rh", "4f", 0.1601, 0.1601, 0], ["Ga", "4c", 0, 0.5, 0], ["Ga", "8j", 0.3571, 0.3571, 0.2493]]}}, "values": {"volume_Å3_per_atom": 17.06, "density_g_per_cm3": 7.59, "formation_energy_eV_per_atom": -0.461, "band_gap_eV": 0.0, "magnetic_order": "none"}, "notes_on_the_results": {"notes": ["Relaxed RhGa₃: space group P4_2/mnm, 16 atoms in the primitive cell, 17.06 Å³ per atom, 7.59 g/cm³", "Neighbours: Rh has 8 Ga (2 at 2.42, 2 at 2.43 and 4 at 2.56 Å) and 1 Rh at 2.92 Å. Ga1 has 2 Rh at 2.42 Å (180° apart) and 8 Ga (4 at 2.96 and 4 at 2.97 Å). Ga2 has 3 Rh (1 at 2.43 and 2 at 2.56 Å) and 5 Ga (1 at 2.64, 2 at 2.96 and 2 at 2.97 Å).", "Formation energy: −0.461 eV per atom, from fcc Rh (space group Fm-3m) and α-Ga (space group Cmce).", "Magnetism: no moments survive from a start with parallel spins.", "Band gap (SCAN): none, as the valence and conduction bands overlap, by at least 0.58 eV. The density of states at the Fermi level, averaged over about 0.1 eV, is 0.16 per eV per atom."]}, "run_times": {"this_calculation": ["VASP, SCAN single point (16 atoms, 3×3×3 k-mesh, spin-polarised, light settings): 21 min on 4 vCPUs (Intel Xeon).", "VASP, SCAN single point (16 atoms, 180 k-points): 48 min on 16 vCPUs (AMD EPYC).", "The learned potential PET-OMat, finite-difference Hessian to precondition DFT's relaxation, 2 runs (16 atoms): 9 to 10 s each on 4 vCPUs.", "VASP, SCAN relaxation, 2 runs (16 atoms): 52 min (5×5×5 k-mesh, 10 steps) and 59 min (180 k-points, 4 steps) on 16 vCPUs (Intel Xeon).", "VASP, SCAN single point with band energies (16 atoms, 180 k-points, bands at 247 k-points): 52 min on 16 vCPUs (Intel Xeon).", "Together these used 58 vCPU-hours."]}}